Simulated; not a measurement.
{"reaction": "[Co(OH)₃(H₂O)₃] + e⁻ ⇌ [Co(OH)₃(H₂O)₂]⁻ + H₂O", "what": "Reduction of Co(III) with only water's ligands, at a net charge of 0, to Co(II), with no proton", "about": "An equilibrium in water at 25 °C and infinite dilution, of the sort that decides what wet etches, cleans and polishes dissolve and keep in solution. A complex here has one central atom, and is given in its lowest form found, with whatever number of bound waters that has. Ions and ligands are crossed to fill series, so many of these species would really precipitate, polymerise or react further, or form too slowly to be seen, and none of that is considered.", "series": ["Reduction of M(III) with only water's ligands, at a net charge of 0, to M(II), with no proton", "Reduction of Co(III) with only water's ligands, at a net charge of q, to Co(II), with no proton"], "method": {"solvent": "There are two models of the water, both inside a continuum. The fuller one gives each solute 12 explicit outer waters, beyond any that are bound to its centre. The other has no outer waters. The continuum has no hydrogen bonds, and hydrates small or highly charged ions too weakly, so without outer waters a reaction that neutralises charge is often too favourable by many powers of ten.", "structures": "The learned potential OrbMol-v2, with a cheap continuum and corrections from DFT, searched the number of bound waters, the donors, the protons' places, the shape and the conformation. The lowest forms were then relaxed in B3LYP-D4 by PySCF, in C-PCM water with SMD's radii, with def2-SVP on H to F, def2-TZVP on heavier atoms (less the main groups' f functions), and diffuse functions on N, chalcogens and halogens. They were ranked by their free energy in ωB97M-V, the main method, less 8 kJ/mol for each bound water, which is our estimate of its gain from outer waters. The lowest was given outer waters, as were any close second and any likely form with one or two more bound waters, which may last only among outer ones. The lowest of those was then taken, by that method and the potential's vibrations, or by DFT's own where those were in doubt. It's used in every method. The model with no outer waters uses the form from which that cluster was begun, which needn't be its own lowest. Except under its clusters, a species is described below as it is with no outer waters.", "outer_waters": "The learned potential searched about 250 arrangements of the outer waters on that form, and B3LYP-D4 relaxed the whole of the likeliest cluster in which the solute keeps its protons and ligands. Its vibrations are from one-sided differences of DFT's forces, less the potential's estimate of their anharmonic error. A solute X has the chemical potential of X(H₂O)₁₂, less that of (H₂O)₁₂ at a twelfth of the liquid's concentration. One minimum so stands for the liquid's many arrangements. Bound waters may come off as it relaxes, which leaves more than 12 outer ones, and those further ones are subtracted at water's own chemical potential. The solute's conformation isn't searched again among the waters, so it may keep an inner hydrogen bond that they would really open. A free ligand, or an ion with only water's ligands, usually has the mean of two or three independent searches. Any CCSD(T) value with outer waters is ωB97M-V's, plus what CCSD(T) changes in the reaction without them, in which each proton is for this counted as H₃O⁺ less H₂O. There is none if a species has another form among the waters.", "free_energies": "All methods share the terms for nuclear motion: a rigid rotor with B3LYP-D4's unscaled harmonic vibrations, from differences of its forces, with Grimme's free-rotor entropy for modes under about 100 cm⁻¹. Small imaginary wavenumbers, which waters' nearly free turns often give, count as real. The terms include the spin's multiplicity and the symmetry number, which for a complex and its clusters is that of its donors on the nearest ideal polyhedron, halved if it's chiral and its ligand isn't. A linear complex has the whole molecule's, if that is larger. Other forms, conformers and orbital degeneracy aren't counted. Solutes are at 1 mol/L, and water is the pure liquid.", "stand_ins": "So it searched again, with a closed-shell element standing in for the centre, for the forms and outer waters of [Co(OH)₃(H₂O)]⁻. DFT relaxed both results with the real element, and the second was taken if it was clearly lower or a new form.", "energies": "Final energies are single points by PySCF, in the def2-TZVPD basis with density fitting, in SMD's continuum of water at 25 °C, with SMD18's radii for Br and I and at least 2 Å for each metal. Elements past Kr have def2's scalar-relativistic core potentials, and there is no other relativity, no spin–orbit coupling and no counterpoise correction. The second continuum is C-PCM, with 1.2 times the van der Waals radii (1.32 Å for H, and at least 2.4 Å for metals) and no surface tensions. The values in a vacuum are on the same structures. There most ions with two or more negative charges don't bind their last electrons, which only the basis holds in. Open shells are unrestricted. Several fillings of the centre's open shell were tried where its levels lie close. ", "water": "With outer waters, a water molecule's chemical potential is the step from (H₂O)₁₂ to (H₂O)₁₃, by the means of about 16 searches of each. Without them, it's that of one molecule in the continuum, at 55.34 mol/L.", "protons": "With outer waters, the proton's chemical potential is calculated, as the step from (H₂O)₁₂ to H⁺(H₂O)₁₂. Without them it isn't calculated: its hydration free energy is −1112.5 kJ/mol, which Tissandier and colleagues derived from measurements (as given by Kelly, Cramer and Truhlar, J. Phys. Chem. B 111, 408).", "electrons": "The electron is at the standard hydrogen electrode, with H₂ gas at 1 bar calculated in the same method.", "properties": "Charges, spins and Wiberg's bond orders are of ωB97M-V's orbitals in SMD, in intrinsic atomic orbitals that are built on the free atoms' Hartree–Fock orbitals. The frontier levels are that calculation's too, where the lowest empty one is often a diffuse state, and the dipole is about the centre of mass.", "tests": "Of 464 species that were searched again with twice the starts, 13 came out over 14 kJ/mol lower with outer waters, which is 2.5 powers of ten in a constant, and 13 as much higher. The largest fall was 25 kJ/mol. Of 925 searches of outer waters on ions that had several, 1 ended over 25 kJ/mol above their middle one, or the lower of two. Such a stray is left out, but wouldn't be noticed in a complex with a ligand, which nearly always has only one. In 189 reactions with no outer waters, ωB97M-V/def2-QZVPPD was 2.9 kJ/mol from the main method on average (4.2% of their free energies' mean size). In 189 reactions with no outer waters, ωB97M-V by Psi4 was 0.9 kJ/mol from the main method on average (1.3% of their free energies' mean size).", "runs": "The runs below include those on rival forms, whose warnings needn't apply to the forms that are used."}, "results": [{"model": "with 12 outer waters", "equation": "[Co(OH)₃(H₂O)₃] + e⁻ ⇌ [Co(OH)₃(H₂O)₂]⁻ + H₂O", "known_error": "Against 76 potentials that were measured, or follow from measured constants, ωB97M-V's values with 12 outer waters were 0.20 V off on average (34% of their mean size), with a mean error of +0.12. The other methods' average misses were: PBE0-D3(BJ) 0.19, r²SCAN-D4 0.31, CCSD(T) 0.08 (on 12). Between like-charged cases that differ only in the ion or the ligand, the 104 changes were off by 35% of their measured mean size, and 96% of the 83 of 0.2 V or more had the right sign. Within one oxidation state, the 46 changes were off by 14% of their measured mean size, and 100% of the 35 of 0.2 V or more had the right sign. The check of ωB97M-V, whose marks were 0.3 V, 50% and 85%, was passed. For the 5 with this case's charges, the mean error was +0.05, with a standard deviation of 0.33. For the 7 with this ion, the mean error was +0.07, with a standard deviation of 0.13. For the 47 with only water's ligands, the mean error was +0.14, with a standard deviation of 0.27.", "scatter": "Independent searches of one solute's outer waters scatter by about 6 kJ/mol, which here is a standard deviation of about 0.06 in the value.", "standard potential against the hydrogen electrode, in V": {"ωB97M-V": 0.85, "PBE0-D3(BJ)": 1.2, "r²SCAN-D4": 0.29}, "agreement": "The 3 methods agree in sign, and span 0.91, or 107% of ωB97M-V's value. They share the structures and the model of the water, whose errors aren't in that spread."}, {"model": "with no outer waters", "equation": "[Co(OH)₃(H₂O)₃] + e⁻ ⇌ [Co(OH)₃(H₂O)]⁻ + 2 H₂O", "known_error": "Against 76 potentials that were measured, or follow from measured constants, ωB97M-V's values with no outer waters were 0.47 V off on average (83% of their mean size), with a mean error of +0.43. The other methods' average misses were: PBE0-D3(BJ) 0.36, r²SCAN-D4 0.27, LC-ωPBE-D3(BJ) 0.44, CCSD(T) 0.29 (on 12). Between like-charged cases that differ only in the ion or the ligand, the 104 changes were off by 29% of their measured mean size, and 99% of the 83 of 0.2 V or more had the right sign. Within one oxidation state, the 46 changes were off by 18% of their measured mean size, and 100% of the 35 of 0.2 V or more had the right sign. The check of ωB97M-V, whose marks were 0.3 V, 50% and 85%, was missed. For the 5 with this case's charges, the mean error was +0.32, with a standard deviation of 0.23. For the 7 with this ion, the mean error was +0.54, with a standard deviation of 0.31. For the 47 with only water's ligands, the mean error was +0.43, with a standard deviation of 0.37.", "standard potential against the hydrogen electrode, in V": {"ωB97M-V": 1.07, "PBE0-D3(BJ)": 1.16, "r²SCAN-D4": 0.24, "LC-ωPBE-D3(BJ)": 1.06}, "agreement": "The 4 methods agree in sign, and span 0.92, or 86% of ωB97M-V's value. They share the structures and the model of the water, whose errors aren't in that spread.", "in_another_continuum": {"ωB97M-V in C-PCM": 0.94}}], "free_energy's_parts_kJ_per_mol, with H₂ as the reductant": {"ωB97M-V energy in a vacuum": 1385.8, "ωB97M-V SMD solvation": -266.9, "the protons' cited hydration": -1112.5, "B3LYP-D4 nuclear motion, with spin and symmetry": -109.8, "total with no outer waters": -103.4, "ωB97M-V change to the model with outer waters": 21.0, "total with 12 outer waters": -82.4}, "species": [{"species": "[Co(OH)₃(H₂O)₃]", "spin": "singlet", "spins_tried": ["singlet", "quintet"], "coordination_number": 6, "shape": "octahedral", "opposite_each_other": ["H₂O and OH", "H₂O and OH", "H₂O and OH"], "bonds_to_the_centre": [{"donor": "OH", "B3LYP-D4_lengths_Å": [1.856, 1.857, 1.857], "ωB97M-V_bond_orders": [0.55, 0.54, 0.54]}, {"donor": "H₂O", "B3LYP-D4_lengths_Å": [2.014, 2.017, 2.021], "ωB97M-V_bond_orders": [0.22, 0.22, 0.22]}], "ωB97M-V_charges_e": {"Co": 1.44, "OH, on average": -0.61, "H₂O, on average": 0.13}, "most_positive_proton": {"on": "O", "ωB97M-V_charge_e": 0.435, "B3LYP-D4_bond_length_Å": 0.972}, "ωB97M-V_levels_eV": {"highest filled": -9.851, "lowest empty": 0.655}, "ωB97M-V_dipole_D": 7.69, "ωB97M-V_SMD_solvation_energy_kJ_per_mol": -155.0, "B3LYP-D4_zero_point_energy_kJ_per_mol": 304.0, "symmetry_number": 3, "searched": {"relaxations by the learned potential": 640, "constitutions ranked by DFT": 24, "forms that DFT began to relax": 18}, "other_forms": [{"form": "[Co(OH)₃(H₂O)₂]", "spin": "quintet", "shape": "trigonal bipyramidal", "donors": {"H₂O": 2, "OH": 3}, "free_energy_above_it_with_no_outer_waters_kJ_per_mol": {"ωB97M-V": -3.0, "PBE0-D3(BJ)": -45.0, "r²SCAN-D4": -9.1, "LC-ωPBE-D3(BJ)": -13.7}}, {"form": "[Co(OH)₃(H₂O)]", "spin": "quintet", "shape": "tetrahedral", "donors": {"H₂O": 1, "OH": 3}, "free_energy_above_it_with_no_outer_waters_kJ_per_mol": {"ωB97M-V": -4.6, "PBE0-D3(BJ)": -51.7, "r²SCAN-D4": -11.0, "LC-ωPBE-D3(BJ)": -23.4}}], "B3LYP-D4_harmonic_wavenumbers_cm⁻¹": "98 130 140 156 161 164 196 205 218 239 249 265 272 281 318 351 357 368 540 547 564 575 586 593 655 673 679 859 860 889 1579 1581 1585 3716 3717 3722 3785 3786 3786 3790 3792 3798", "B3LYP-D4_atoms_Å": "Co 0.000 0.000 0.000; O 1.378 -1.172 -0.414; O -1.327 -1.211 -0.469; O 1.368 1.414 0.431; O -0.025 -0.503 1.788; O 0.017 0.668 -1.903; O -1.427 1.365 0.432; H 0.605 -1.237 1.856; H -1.522 -1.707 0.340; H 0.724 0.169 -2.350; H -1.384 2.152 -0.138; H 2.218 1.215 0.003; H 0.946 -1.992 -0.698; H -0.801 0.405 -2.359; H 1.540 1.325 1.385; H -2.277 0.942 0.221", "forms_compared_with_outer_waters": {"about": "Each is from its own search, and as DFT left it. Their free energies are by ωB97M-V and the learned potential's vibrations, and are unsure by about 10 kJ/mol. ", "forms": [{"form": "[Co(OH)₃(H₂O)₃]", "spin": "singlet", "shape": "octahedral", "donors": {"OH": 3, "H₂O": 3}, "free_energy_kJ_per_mol": 0}, {"form": "[Co(OH)₃(H₂O)₂]", "spin": "quintet", "shape": "trigonal bipyramidal", "donors": {"H₂O": 2, "OH": 3}, "free_energy_kJ_per_mol": 26}]}, "its_clusters_with_outer_waters": [{"hydrogen_bonds_given_to_the_outer_waters": 6, "hydrogen_bonds_taken_from_them": 6, "ωB97M-V_charge_on_them_e": -0.14, "B3LYP-D4_bonds_to_the_centre_Å": {"OH": [1.882, 1.882, 1.886], "H₂O": [1.956, 1.981, 2.001]}, "ωB97M-V_chemical_potential_less_that_with_no_outer_waters_kJ_per_mol": -41.4}, {"hydrogen_bonds_given_to_the_outer_waters": 7, "hydrogen_bonds_taken_from_them": 6, "ωB97M-V_charge_on_them_e": -0.13, "B3LYP-D4_bonds_to_the_centre_Å": {"OH": [1.883, 1.886, 1.888], "H₂O": [1.967, 1.989, 1.992]}, "ωB97M-V_chemical_potential_less_that_with_no_outer_waters_kJ_per_mol": -40.1}], "the_first_cluster's_B3LYP-D4_atoms_Å": "Co 0.000 0.000 0.000; O 1.079 -1.538 -0.165; O -1.466 -0.934 -0.722; O 1.521 1.088 0.654; O -0.479 -0.496 1.751; O 0.436 0.628 -1.849; O -1.064 1.638 0.106; H 0.017 -1.306 1.945; H -2.015 -1.256 0.007; H 0.850 -0.111 -2.371; H -0.574 2.463 0.355; H 2.419 0.655 0.687; H 0.443 -2.267 -0.237; H -0.415 0.830 -2.292; H 1.318 1.377 1.577; H -1.876 1.615 0.679; O -3.359 1.727 1.502; H -3.882 1.750 0.664; H -3.397 0.800 1.850; O 2.767 -2.223 1.741; H 3.141 -3.081 1.491; H 2.085 -2.012 1.031; O -4.543 1.767 -0.991; H -4.763 2.662 -1.290; H -3.821 1.461 -1.597; O -1.118 -2.504 -2.838; H -1.339 -3.425 -2.634; H -1.255 -1.992 -1.985; O -2.444 0.787 -2.485; H -2.635 0.238 -3.277; H -2.191 0.120 -1.784; O -3.027 -0.811 2.399; H -3.085 -0.921 3.360; H -2.047 -0.735 2.194; O -2.748 -1.107 -4.549; H -2.154 -1.688 -4.012; H -2.239 -0.896 -5.347; O 3.972 0.004 0.796; H 4.503 0.471 1.458; H 3.711 -0.853 1.221; O -0.052 4.035 0.864; H 0.873 4.005 1.151; H -0.580 3.982 1.694; O 1.552 -1.627 -2.814; H 1.579 -1.700 -1.822; H 0.694 -2.059 -3.022; O 0.501 1.505 3.193; H -0.201 2.187 3.204; H 0.060 0.708 2.785; O -1.681 3.369 2.970; H -2.126 3.911 3.638; H -2.389 2.867 2.503"}, {"species": "[Co(OH)₃(H₂O)]⁻", "spin": "quartet", "spins_tried": ["quartet"], "ωB97M-V_⟨S²⟩": 3.756, "coordination_number": 4, "shape": "distorted tetrahedral", "bonds_to_the_centre": [{"donor": "OH", "B3LYP-D4_lengths_Å": [1.943, 1.945, 1.948], "ωB97M-V_bond_orders": [0.33, 0.33, 0.33]}, {"donor": "H₂O", "B3LYP-D4_lengths_Å": [2.186], "ωB97M-V_bond_orders": [0.13]}], "ωB97M-V_charges_e": {"Co": 1.34, "OH, on average": -0.8, "H₂O": 0.07}, "ωB97M-V_spin_on_the_centre": 2.73, "most_positive_proton": {"on": "O", "ωB97M-V_charge_e": 0.429, "B3LYP-D4_bond_length_Å": 0.971}, "ωB97M-V_levels_eV": {"highest filled": -8.802, "lowest empty": 0.734}, "ωB97M-V_dipole_D": 5.03, "ωB97M-V_SMD_solvation_energy_kJ_per_mol": -360.3, "B3LYP-D4_zero_point_energy_kJ_per_mol": 156.5, "symmetry_number": 3, "searched": {"relaxations by the learned potential": 660, "constitutions ranked by DFT": 14, "forms that DFT began to relax": 24}, "B3LYP-D4_harmonic_wavenumbers_cm⁻¹": "44i 27 88 98 126 131 136 235 255 272 408 449 453 458 511 623 630 644 1582 3755 3803 3804 3808 3828", "B3LYP-D4_atoms_Å": "Co 0.000 0.000 0.000; O -1.304 0.423 -1.377; O 1.450 1.541 -0.547; O 1.015 -1.650 -0.208; O -0.301 0.605 1.824; H -2.073 -0.165 -1.362; H 1.642 2.149 0.186; H 1.132 2.113 -1.265; H 1.896 -1.484 -0.572; H -0.908 0.031 2.313", "forms_compared_with_outer_waters": {"about": "Each is from its own search, and as DFT left it. Their free energies are by ωB97M-V and the learned potential's vibrations, and are unsure by about 10 kJ/mol. ", "forms": [{"form": "[Co(OH)₃(H₂O)₂]⁻", "spin": "quartet", "shape": "trigonal bipyramidal", "donors": {"OH": 3, "H₂O": 2}, "free_energy_kJ_per_mol": 0}, {"form": "[Co(OH)₃(H₂O)]⁻", "spin": "quartet", "shape": "tetrahedral", "donors": {"OH": 3, "H₂O": 1}, "free_energy_kJ_per_mol": 4}]}, "its_clusters_with_outer_waters": [{"its_form_in_this_cluster": {"form": "[Co(OH)₃(H₂O)₂]⁻", "spin": "quartet", "shape": "trigonal bipyramidal", "donors": {"OH": 3, "H₂O": 2}}, "hydrogen_bonds_given_to_the_outer_waters": 6, "hydrogen_bonds_taken_from_them": 8, "ωB97M-V_charge_on_them_e": -0.51, "B3LYP-D4_bonds_to_the_centre_Å": {"OH": [1.974, 1.983, 1.986], "H₂O": [2.305, 2.416]}, "ωB97M-V_chemical_potential_less_that_with_no_outer_waters_kJ_per_mol": -43.0}, {"its_form_in_this_cluster": {"form": "[Co(OH)₃(H₂O)₂]⁻", "spin": "quartet", "shape": "trigonal bipyramidal", "donors": {"OH": 3, "H₂O": 2}}, "hydrogen_bonds_given_to_the_outer_waters": 6, "hydrogen_bonds_taken_from_them": 8, "ωB97M-V_charge_on_them_e": -0.51, "B3LYP-D4_bonds_to_the_centre_Å": {"OH": [1.977, 1.981, 1.984], "H₂O": [2.271, 2.405]}, "ωB97M-V_chemical_potential_less_that_with_no_outer_waters_kJ_per_mol": -46.7}], "the_first_cluster's_B3LYP-D4_atoms_Å": "Co 0.000 0.000 0.000; O -1.381 0.685 -1.248; O 1.052 2.172 -0.101; O 1.645 -0.734 -0.836; O -0.237 0.417 1.915; H -1.748 -0.065 -1.746; H 0.593 2.668 0.619; H 0.713 2.522 -0.956; H 2.378 -0.105 -0.887; H -0.739 -0.269 2.381; O -0.794 -2.153 0.212; H 0.020 -2.694 0.115; H -1.030 -2.262 1.166; O 1.777 -2.515 2.893; H 1.885 -2.785 1.953; H 2.038 -1.564 2.909; O 1.823 -3.092 0.175; H 2.321 -3.719 -0.369; H 1.912 -2.180 -0.262; O -2.728 4.008 1.482; H -3.362 3.981 2.215; H -3.001 3.267 0.878; O -0.958 -2.332 2.948; H 0.025 -2.456 3.021; H -1.355 -3.088 3.404; O -3.398 1.955 -0.156; H -2.619 1.466 -0.580; H -3.951 2.244 -0.897; O -0.244 2.677 -2.490; H -0.728 1.867 -2.126; H 0.266 2.352 -3.247; O -0.233 3.019 2.164; H -1.120 3.411 1.991; H -0.367 2.023 2.169; O 2.215 0.243 2.897; H 2.780 0.575 2.164; H 1.280 0.321 2.532; O 0.795 -1.439 -3.253; H 1.327 -2.198 -3.533; H 1.166 -1.173 -2.358; O -1.790 -2.106 -2.442; H -0.893 -1.912 -2.804; H -1.618 -2.235 -1.488; O 3.544 1.413 0.698; H 4.085 2.180 0.939; H 2.697 1.792 0.356; O 1.839 2.826 4.053; H 2.060 1.913 3.765; H 1.083 3.057 3.472"}], "run_times": ["a search by a learned potential (OrbMol-v2, with a cheap continuum), with single points by B3LYP-D4 in C-PCM water in PySCF, 6 runs (3 to 16 atoms): 18 to 878 s each on 8 vCPUs (AMD EPYC, Intel Xeon).", "relaxation of the likeliest forms by B3LYP-D4 in C-PCM water, in PySCF, 5 runs (16 atoms): 319 to 862 s each on 8 vCPUs (AMD EPYC, Intel Xeon).", "a search by a learned potential (OrbMol-v2, with a cheap continuum), with single points and forces by B3LYP-D4 in C-PCM water in PySCF, 3 runs (16 atoms): 158 to 243 s each on 8 vCPUs (AMD EPYC, Intel Xeon).", "relaxation of the likeliest forms by B3LYP-D4 in C-PCM water, in PySCF, 4 runs (3 to 10 atoms): 17 to 677 s each on 4 vCPUs (AMD EPYC, Intel Xeon).", "vibrations by B3LYP-D4 in C-PCM water, in PySCF, 4 runs (2 to 10 atoms): 5 to 283 s each on 4 vCPUs (AMD EPYC, Intel Xeon).", "def2-TZVPD single points in PySCF, in four functionals in SMD water, and in ωB97M-V also in C-PCM and a vacuum, 10 runs (2 to 16 atoms): 5 to 502 s each on 4 vCPUs (AMD EPYC, Intel Xeon).", "vibrations by B3LYP-D4 in C-PCM water, in PySCF, 2 runs (13 to 16 atoms): 178 to 193 s each on 16 vCPUs (AMD EPYC).", "a search of outer waters by a learned potential (OrbMol-v2, with a cheap continuum), 8 runs (46 to 52 atoms): 426 to 1,071 s each on 32 vCPUs (AMD EPYC, Intel Xeon).", "relaxation with outer waters by B3LYP-D4 in C-PCM water, in PySCF, 12 runs (46 to 52 atoms): 840 to 1,663 s each on 16 vCPUs (AMD EPYC, Intel Xeon).", "def2-TZVPD single points in PySCF, in three functionals in SMD water, 8 runs (46 to 52 atoms): 811 to 1,371 s each on 16 vCPUs (AMD EPYC, Intel Xeon).", "vibrations with outer waters by B3LYP-D4 in C-PCM water, in PySCF, 8 runs (49 to 52 atoms): 1,674 to 1,960 s each on 32 vCPUs (AMD EPYC, Intel Xeon).", "a search by a learned potential (OrbMol-v2, with a cheap continuum and a closed-shell stand-in for the centre), with single points by B3LYP-D4 in C-PCM water in PySCF (7 atoms): 72 s on 8 vCPUs (Intel Xeon).", "a search by a learned potential (OrbMol-v2, with a cheap continuum and a closed-shell stand-in for the centre), with single points and forces by B3LYP-D4 in C-PCM water in PySCF (16 atoms): 167 s on 8 vCPUs (Intel Xeon).", "a search for forms with more bound waters by a learned potential (OrbMol-v2, with a cheap continuum), with single points by B3LYP-D4 in C-PCM water in PySCF (16 atoms): 109 s on 8 vCPUs (AMD EPYC).", "a search of outer waters by a learned potential (OrbMol-v2, with a cheap continuum), with a closed-shell stand-in for the centre, 4 runs (46 to 49 atoms): 939 to 1,131 s each on 32 vCPUs (AMD EPYC).", "relaxation by B3LYP-D4 in C-PCM water, in PySCF (2 atoms): 17 s on 4 vCPUs (AMD EPYC)."]}